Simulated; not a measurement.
{"formula": "CsTl2CuCl5", "space_group": "I4/mcm", "property": "magnetic ground state among collinear orders", "method": {"name": "r²SCAN+rVV10", "program": "dft", "known_error": "On oxides and halides that come out as metals without a U in our tests, it told rightly whether a magnet has a net moment or is an antiferromagnet in 25 of 44, and gave moments to 32 of 38 that have no magnetic order. Its competing phases and elements may have used any of our builds. Put on one zero, their energies agreed within 0.13 meV per atom in nine of ten, but about one magnetic run in fifty ended in another state."}, "notes": ["The moments are spins alone, and a site's is that within a sphere whose radius is about 0.4 of its atom's shortest bond.", "A label such as Cl2 counts that element's sites, in the structure's order.", "The values with spin–orbit coupling rest on a further run, with no atom moved and the spins started along c. All the others leave it out.", "r²SCAN binds monovalent Cu in halides too weakly against divalent Cu and the metal, by 0.3 to 0.5 eV for each Cu atom in our tests against measurement. So it makes the real CuCl, CuBr and CuI unstable, and halides with less Cu too stable.", "Without a U, r²SCAN+rVV10 can turn an insulating oxide or halide with moments into a metal.", "r²SCAN+rVV10 can give a metal moments that are too large, or that the real one lacks, and can choose the wrong order."], "caution": "Some of these results are doubtful; see the notes after them.", "structure": {"cell": {"a": 8.439, "c": 14.317}, "sites": [["Cs", "4a", 0, 0, 0.25], ["Tl", "8h", 0.1642, 0.6642, 0], ["Cu", "4b", 0, 0.5, 0.25], ["Cl", "4c", 0, 0, 0], ["Cl", "16l", 0.1433, 0.6433, 0.3522]], "relaxed_in": "r²SCAN+rVV10", "starting_structure": "a calculated one from the Alexandria database"}, "values": {"magnetic_order": "antiferromagnetic", "kind_of_order_is_decided_in_this_method": true, "net_moment_μB_per_formula_unit": 0.0, "site_moments_μB": {"Cu": [0.52, -0.52], "Cl2": [0.09, -0.09, 0.02, -0.02]}, "with_spin_orbit": {"sizes_of_spin_moments_μB": {"Cu": 0.51}}, "without_it_on_the_same_k_points": {"sizes_of_spin_moments_μB": {"Cu": 0.52}}, "list_of_orders": [{"order": "parallel spins", "energy_meV_per_magnetic_atom": 0}, {"order": "spins opposed in half of the Cu–Cu pairs at 5.95 Å and none at 7.11 Å", "energy_meV_per_magnetic_atom": 0.1}, {"order": "spins opposed in all of the Cu–Cu pairs at 5.95 Å and none at 7.11 Å", "energy_meV_per_magnetic_atom": 1.0}, {"order": "spins opposed in half of the Cu–Cu pairs at 5.95 Å and half at 7.11 Å", "energy_meV_per_magnetic_atom": 9.2}, {"order": "the ground state's order (spins opposed in half of the Cu–Cu pairs at 5.95 Å and all at 7.11 Å)", "energy_meV_per_magnetic_atom": 23}]}, "ground_state": {"method": "r²SCAN+rVV10", "program": "dft", "energy_above_hull_meV_per_atom": 27}, "notes_on_the_results": {"notes": ["By their coarse meshes of k-points, the list's energies can be several meV off.", "Spins are opposed in half of the Cu–Cu pairs at 5.97 Å and in all at 7.16 Å.", "This is the lowest state found from 11 collinear starts. The list's distances and energies, per Cu, are from rougher runs with fewer k-points, on the structure relaxed from parallel spins. With the two compared states relaxed and with the full k-points, this state lies 5.7 meV per Cu below parallel spins. The list leaves out further states, from +14.3 up.", "In its magnetic order, a distortion strains the crystal by up to 1.4% and shifts atoms by up to 0.04 Å, which is averaged out in the structure that is given. Before that averaging, Cu has 4 Cl (2 at 2.21 and 2 at 2.29 Å)."]}}